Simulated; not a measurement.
{"molecule": "NiOF", "what": "How fluorooxonickel ionises, takes up an electron and breaks into ions, in the gas", "formula": "FNiO", "about": "Each species is calculated as one molecule in vacuum, in its lowest form found. Molecules are chosen to fill series, and some have never been made.", "series": ["The ions of MOF, in the gas", "The ions of Ni(O)X, in the gas", "Ions by the loss of O from MOF, in the gas", "Ions by the loss of O from Ni(O)X, in the gas", "Ions by the loss of F from MOF, in the gas", "Ions by the loss of X from Ni(O)X, in the gas"], "method": {"program": "PySCF 2.15.1, with density fitting. Our own code converges most of its orbitals, by direct minimisation, moves the atoms, and does some of its sums in a faster order.", "structures": "Relaxed in ωB97X-D3(BJ) and def2-TZVP (def2-SVP on C and H past 12 atoms), with core potentials beyond Kr, and with diffuse s and p functions for an anion. Differences of its forces gave the harmonic vibrations. Hirshfeld's charges and spins rest on spherical, spin-restricted Hartree–Fock atoms in their ground configurations, with fractional fillings.", "search": "A neutral's shapes, conformers and spins were searched with the learned potential OrbMol-v2, and then with DFT. Each ion was relaxed in its likely spins, first in def2-SVP, from the neutral's structure, from forms that the potential proposed and, with up to 8 atoms, from stretched and bent ones. It's the lowest form that any start reached, even if its bonds changed. Other isomers weren't searched for, and may lie lower.", "energies": "Differences of single points on those structures, with all electrons and scalar relativity (X2C), in x2c-TZVPPall with diffuse s, p and d functions (on H, x2c-TZVPall with a diffuse s). Each electronic state is the lowest found in ωB97X-D3(BJ), and the other methods start from it. Open shells are unrestricted, and so is a singlet where that was found to lower it. The main method is ωB97M-V, whose VV10 term is added after convergence, and B2GP-PLYP is a double hybrid. Each species has the spin that is lowest in ωB97M-V, unless all three other functionals put another lower. PBE0, and r²SCAN more so, tend to spread a hole or an extra electron too widely, which makes such ions too stable. An anion counts only if it holds its electron, in ωB97M-V and at its own structure, since the energy of one that doesn't depends on the basis.", "CCSD(T)": "On BHandHLYP's determinant of the same state, in x2c-QZVPPall with diffuse s to f functions (on H, x2c-TZVPPall with diffuse s and p). The empty orbitals are cut to the natural ones with fillings over about 10⁻⁴, and MP2 adds the rest. The valence is correlated, with the outer core of groups 1 to 12 and the filled d shell of groups 13 and 14. It isn't extrapolated to a complete basis.", "shared_terms": "Every method's value includes the same spin–orbit shift, from two-component X2C with Boettger's screening, in a split-valence basis, with 30% exact and 70% non-collinear Slater exchange, whose spin part is scaled where a transition metal's spin would otherwise change. In tests that scaling itself lowered a state by up to 0.14 eV (2% of an ionisation energy), and which states had it isn't recorded. The shift can also miss much of a degenerate level's lowering, which matters most in small radicals of heavy metals. Adiabatic values and thresholds are for 0 K, with the same unscaled zero-point energies. Vertical ones have none. An affinity is positive where the anion lies below the neutral.", "neutrals_whose_search_was_refined_in_PBE0-D3(BJ)_in_dft": ["NiF"]}, "checks_against_measurements": ["On 24 measured vertical ionisation energies of transition metals' compounds (d⁰ and d¹⁰ halides and oxides, metallocenes and two carbonyls), ωB97M-V is off by a mean of 0.22 eV (2.3%), which passes the limit of 5% that was set beforehand, as do its trends. It had no case like this one, so this counts as unchecked.", "On 23 measured adiabatic ionisation energies of transition metals' compounds (small oxides, carbonyls, Cp compounds and three monofluorides), ωB97M-V is off by a mean of 0.22 eV (2.9%), which passes the limit of 5% that was set beforehand, as do its trends. It had no case like this one, so this counts as unchecked.", "On 36 measured adiabatic electron affinities of transition metals' compounds (mostly oxides and carbonyls, with only two halides), ωB97M-V is off by a mean of 0.20 eV (9.8%), which passes the limit of 12% that was set beforehand, as do its trends. It had no case like this one, so this counts as unchecked.", "On 14 measured vertical detachment energies (two thirds of them of metal halides' closed-shell anions), ωB97M-V is off by a mean of 0.13 eV (2.7%), but that is too few to judge. It gave no value for 1 more. Its mean signed error is -2.0%, and its largest is 0.22 eV. Its differences between related molecules are 17% off, and 5 of the 5 that are clearly not zero have the right sign. The other methods' mean errors are PBE0-D3(BJ) 11.1% on 14, r²SCAN-D4 15.0% on 14, B2GP-PLYP-D3(BJ) 5.4% on 14, CCSD(T) 1.2% on 14.", "On 16 measured thresholds of dissociative ionisation (of halomethanes, three hydrides and three carbonyls), ωB97M-V is off by a mean of 0.25 eV (2.1%), which passes the limit of 3% that was set beforehand, as do its trends. It had no case like this one, so this counts as unchecked.", "Vertical affinities and the other thresholds have no check of their own."], "check_of_the_search": "120 of these molecules, of up to 25 atoms, were drawn at random and calculated again from other starts, with twice the search. Of 63 main-group ones, 59 kept their ionisation energies and adiabatic affinity within 0.05 eV (about 0.5% of an ionisation energy), and in 1 a value changed by over 0.2 eV or only one search found the ion. Of 57 with a transition metal, 54 kept their ionisation energies and adiabatic affinity within 0.05 eV (about 0.5% of an ionisation energy), and in none a value changed by over 0.2 eV or only one search found the ion.", "check_in_a_second_code": "Psi4 1.11 repeated ωB97M-V's single points for 56 small molecules drawn at random, from its own first guess and with no search for the electronic state. Of 99 adiabatic ionisation energies and affinities, 88 agree within 0.02 eV (about 0.2% of an ionisation energy, or 1% of an affinity), and 9 differ by over 0.1 eV. In 8 of those Psi4's total energies are the higher, as they would be if it stopped in a higher state. The median difference is 0.3 meV. ", "doubts": ["Some of these results are doubtful; see the notes after them."], "ionisation": {"vertical_ionisation_energy": {"eV": {"ωB97M-V": 11.95, "PBE0-D3(BJ)": 11.87, "r²SCAN-D4": 11.76, "B2GP-PLYP-D3(BJ)": 12.71, "CCSD(T)": 12.24}, "agreement": "They agree on its sign, and span 0.95 eV (8% of ωB97M-V's).", "of_which_eV": {"spin–orbit": -0.01}}, "adiabatic_ionisation_energy": {"eV": {"ωB97M-V": 11.46, "PBE0-D3(BJ)": 11.5, "r²SCAN-D4": 11.61, "B2GP-PLYP-D3(BJ)": 12.24, "CCSD(T)": 11.94}, "agreement": "They agree on its sign, and span 0.78 eV (7% of ωB97M-V's).", "of_which_eV": {"zero-point": -0.04, "spin–orbit": -0.01}}, "the_ion's_relaxation_from_the_neutral's_structure_in_ωB97M-V_eV": -0.45, "the_orbital_that_is_emptied_in_ωB97M-V": {"percent_on": {"Ni 3d": 100}, "rms_radius_Å": 0.7, "without_that_electron_it_is_a": "quintet"}}, "attachment": {"vertical_electron_affinity": {"eV": {"ωB97M-V": 3.13, "PBE0-D3(BJ)": 2.98, "r²SCAN-D4": 2.99, "B2GP-PLYP-D3(BJ)": 2.64, "CCSD(T)": 3.09}, "agreement": "They agree on its sign, and span 0.49 eV (16% of ωB97M-V's).", "of_which_eV": {"spin–orbit": 0.0}}, "adiabatic_electron_affinity": {"eV": {"ωB97M-V": 3.17, "PBE0-D3(BJ)": 3.0, "r²SCAN-D4": 3.0, "B2GP-PLYP-D3(BJ)": 2.64, "CCSD(T)": 3.1}, "agreement": "They agree on its sign, and span 0.53 eV (17% of ωB97M-V's).", "of_which_eV": {"zero-point": 0.0, "spin–orbit": 0.0}}, "anion's_vertical_detachment_energy": {"eV": {"ωB97M-V": 3.21, "PBE0-D3(BJ)": 3.09, "r²SCAN-D4": 3.11, "B2GP-PLYP-D3(BJ)": 3.54, "CCSD(T)": 3.21}, "agreement": "They agree on its sign, and span 0.45 eV (14% of ωB97M-V's).", "of_which_eV": {"spin–orbit": 0.0}}, "the_ion's_relaxation_from_the_neutral's_structure_in_ωB97M-V_eV": -0.03, "the_extra_electron's_orbital_in_the_relaxed_anion_in_ωB97M-V": {"percent_on": {"Ni 3d": 63, "Ni 4s": 27, "O 2p": 8}, "rms_radius_Å": 1.1, "without_that_electron_it_is_a": "quartet"}}, "breaking": {"a_threshold_is": "The least energy that an electron has to bring, for two parts at rest in their lowest forms. An ion can appear later than that, since no barrier or rate of breaking is calculated, and attachment happens only at the molecule's resonances, which aren't calculated either. A negative threshold means that the step gives out energy. To break a bond into neutrals or an ion pair, an electron usually has to excite the molecule first, which can take several eV more than the energy given. Only the breaks that are listed were calculated, and another, such as one within a ligand or the loss of H2 or HX, may need less.", "breaks": [{"parts": [{"species": "NiF", "name": "nickel monofluoride", "spins": {"NiF": "doublet", "NiF⁺": "triplet", "NiF⁻": "triplet"}, "in_ωB97M-V_eV": {"adiabatic ionisation energy": 9.22, "adiabatic electron affinity": 1.43}}, {"species": "O", "name": "oxygen atom", "spins": {"O": "triplet", "O⁺": "quartet", "O⁻": "doublet"}, "in_ωB97M-V_eV": {"adiabatic ionisation energy": 13.79, "adiabatic electron affinity": 1.47}}], "thresholds": [{"bond dissociation energy at 0 K": "NiOF → NiF + O", "eV": {"ωB97M-V": 3.67, "PBE0-D3(BJ)": 3.98, "r²SCAN-D4": 4.62, "B2GP-PLYP-D3(BJ)": 3.93, "CCSD(T)": 4.16}, "agreement": "They agree on its sign, and span 0.95 eV (26% of ωB97M-V's).", "of_which_eV": {"zero-point": -0.08, "spin–orbit": -0.04}}, {"dissociative ionisation": "e⁻ + NiOF → NiF⁺ + O + 2 e⁻", "eV": {"ωB97M-V": 12.89, "PBE0-D3(BJ)": 13.08, "r²SCAN-D4": 13.78, "B2GP-PLYP-D3(BJ)": 13.54, "CCSD(T)": 13.39}, "agreement": "They agree on its sign, and span 0.89 eV (7% of ωB97M-V's).", "of_which_eV": {"zero-point": -0.07, "spin–orbit": -0.02}, "dissociation_energy_of_NiOF⁺_into_these_in_ωB97M-V_eV": 1.43}, {"dissociative ionisation": "e⁻ + NiOF → NiF + O⁺ + 2 e⁻", "eV": {"ωB97M-V": 17.45, "PBE0-D3(BJ)": 17.8, "r²SCAN-D4": 18.31, "B2GP-PLYP-D3(BJ)": 17.58, "CCSD(T)": 17.67}, "agreement": "They agree on its sign, and span 0.86 eV (5% of ωB97M-V's).", "of_which_eV": {"zero-point": -0.08, "spin–orbit": -0.04}, "dissociation_energy_of_NiOF⁺_into_these_in_ωB97M-V_eV": 6.0}, {"dissociative attachment": "e⁻ + NiOF → NiF⁻ + O", "eV": {"ωB97M-V": 2.24, "PBE0-D3(BJ)": 2.45, "r²SCAN-D4": 2.98, "B2GP-PLYP-D3(BJ)": 2.97, "CCSD(T)": 2.76}, "agreement": "They agree on its sign, and span 0.74 eV (33% of ωB97M-V's).", "of_which_eV": {"zero-point": -0.09, "spin–orbit": -0.02}, "dissociation_energy_of_NiOF⁻_into_these_in_ωB97M-V_eV": 5.4}, {"dissociative attachment": "e⁻ + NiOF → NiF + O⁻", "eV": {"ωB97M-V": 2.2, "PBE0-D3(BJ)": 2.61, "r²SCAN-D4": 3.13, "B2GP-PLYP-D3(BJ)": 2.56, "CCSD(T)": 2.77}, "agreement": "They agree on its sign, and span 0.93 eV (42% of ωB97M-V's).", "of_which_eV": {"zero-point": -0.08, "spin–orbit": -0.04}, "dissociation_energy_of_NiOF⁻_into_these_in_ωB97M-V_eV": 5.36}, {"ion pair": "e⁻ + NiOF → NiF⁺ + O⁻ + e⁻", "eV": {"ωB97M-V": 11.42, "PBE0-D3(BJ)": 11.71, "r²SCAN-D4": 12.29, "B2GP-PLYP-D3(BJ)": 12.16, "CCSD(T)": 12.0}, "agreement": "They agree on its sign, and span 0.87 eV (8% of ωB97M-V's).", "of_which_eV": {"zero-point": -0.07, "spin–orbit": -0.02}}]}, {"parts": [{"species": "NiO", "name": "nickel monoxide", "spins": {"NiO": "triplet", "NiO⁺": "quartet", "NiO⁻": "quartet"}, "in_ωB97M-V_eV": {"adiabatic ionisation energy": 9.08, "adiabatic electron affinity": 1.38}}, {"species": "F", "name": "fluorine atom", "spins": {"F": "doublet", "F⁺": "triplet", "F⁻": "singlet"}, "in_ωB97M-V_eV": {"adiabatic ionisation energy": 17.43, "adiabatic electron affinity": 3.34}}], "thresholds": [{"bond dissociation energy at 0 K": "NiOF → NiO + F", "eV": {"ωB97M-V": 4.51, "PBE0-D3(BJ)": 4.54, "r²SCAN-D4": 4.71, "B2GP-PLYP-D3(BJ)": 5.59, "CCSD(T)": 4.57}, "agreement": "They agree on its sign, and span 1.08 eV (24% of ωB97M-V's).", "of_which_eV": {"zero-point": -0.06, "spin–orbit": -0.01}}, {"dissociative ionisation": "e⁻ + NiOF → NiO⁺ + F + 2 e⁻", "eV": {"ωB97M-V": 13.59, "PBE0-D3(BJ)": 13.62, "r²SCAN-D4": 13.99, "B2GP-PLYP-D3(BJ)": 13.96, "CCSD(T)": 13.76}, "agreement": "They agree on its sign, and span 0.40 eV (3% of ωB97M-V's).", "of_which_eV": {"zero-point": -0.07, "spin–orbit": 0.0}, "dissociation_energy_of_NiOF⁺_into_these_in_ωB97M-V_eV": 2.13}, {"dissociative ionisation": "e⁻ + NiOF → NiO + F⁺ + 2 e⁻", "eV": {"ωB97M-V": 21.94, "PBE0-D3(BJ)": 21.97, "r²SCAN-D4": 22.24, "B2GP-PLYP-D3(BJ)": 22.96, "CCSD(T)": 21.89}, "agreement": "They agree on its sign, and span 1.07 eV (5% of ωB97M-V's).", "of_which_eV": {"zero-point": -0.06, "spin–orbit": 0.0}, "dissociation_energy_of_NiOF⁺_into_these_in_ωB97M-V_eV": 10.48}, {"dissociative attachment": "e⁻ + NiOF → NiO⁻ + F", "eV": {"ωB97M-V": 3.13, "PBE0-D3(BJ)": 3.08, "r²SCAN-D4": 3.23, "B2GP-PLYP-D3(BJ)": 3.62, "CCSD(T)": 3.14}, "agreement": "They agree on its sign, and span 0.54 eV (17% of ωB97M-V's).", "of_which_eV": {"zero-point": -0.06, "spin–orbit": -0.01}, "dissociation_energy_of_NiOF⁻_into_these_in_ωB97M-V_eV": 6.3}, {"dissociative attachment": "e⁻ + NiOF → NiO + F⁻", "eV": {"ωB97M-V": 1.17, "PBE0-D3(BJ)": 1.32, "r²SCAN-D4": 1.43, "B2GP-PLYP-D3(BJ)": 2.24, "CCSD(T)": 1.22}, "agreement": "They agree on its sign, and span 1.07 eV (91% of ωB97M-V's).", "of_which_eV": {"zero-point": -0.06, "spin–orbit": 0.0}, "dissociation_energy_of_NiOF⁻_into_these_in_ωB97M-V_eV": 4.34}, {"ion pair": "e⁻ + NiOF → NiO⁺ + F⁻ + e⁻", "eV": {"ωB97M-V": 10.25, "PBE0-D3(BJ)": 10.4, "r²SCAN-D4": 10.71, "B2GP-PLYP-D3(BJ)": 10.61, "CCSD(T)": 10.41}, "agreement": "They agree on its sign, and span 0.46 eV (4% of ωB97M-V's).", "of_which_eV": {"zero-point": -0.07, "spin–orbit": 0.0}}]}], "notes": ["In ωB97M-V the lowest dissociative ionisation here is e⁻ + NiOF → NiF⁺ + O + 2 e⁻, at 12.89 eV. It's the lowest in the other methods too.", "In ωB97M-V the lowest dissociative attachment here is e⁻ + NiOF → NiO + F⁻, at 1.17 eV. It's the lowest in the other methods too."]}, "structures": [{"species": "NiOF", "spin": "quartet", "⟨S²⟩_in_ωB97M-V": 3.77, "spins_relaxed": ["doublet", "quartet"], "electronic_energies_of_other_low_spins_over_this_one_eV": {"doublet": {"ωB97M-V": 0.28, "PBE0-D3(BJ)": 0.37, "r²SCAN-D4": 0.56, "B2GP-PLYP-D3(BJ)": 1.0, "note": "This is a mixture of spins (⟨S²⟩ is 1.76 in ωB97M-V), so the pure doublet's gap may differ much."}}, "starts_relaxed": {"by the learned potential": 14, "by DFT": 10}, "in_ωB97X-D3(BJ)": {"parts": [{"part": "Ni", "count": 1, "Hirshfeld_charge_e": 0.58, "Hirshfeld_spin": 1.8}, {"part": "O", "count": 1, "distances_Å": {"Ni–O": 1.604}, "Hirshfeld_charge_e": -0.24, "Hirshfeld_spin": 1.09}, {"part": "F", "count": 1, "distances_Å": {"Ni–F": 1.735}, "Hirshfeld_charge_e": -0.34, "Hirshfeld_spin": 0.11}], "angles_degrees": {"F–Ni–O": [180]}, "zero_point_energy_eV": 0.116, "harmonic_wavenumbers_cm⁻¹": "166 171 654 879", "atoms_Å": "Ni 0.000 0.000 0.000; O -0.741 0.899 1.103; F 0.802 -0.969 -1.195"}}, {"species": "NiOF⁺", "spin": "quintet", "⟨S²⟩_in_ωB97M-V": 6.02, "spins_relaxed": ["singlet", "triplet", "quintet", "septet"], "electronic_energies_of_other_low_spins_over_this_one_eV": {"singlet": {"ωB97M-V": 0.08, "PBE0-D3(BJ)": 0.11, "r²SCAN-D4": 0.29, "B2GP-PLYP-D3(BJ)": 0.02, "note": "This is a mixture of spins (⟨S²⟩ is 1.96 in ωB97M-V), so the pure singlet's gap may differ much."}, "triplet": {"ωB97M-V": 0.52, "PBE0-D3(BJ)": 0.46, "r²SCAN-D4": 0.38, "B2GP-PLYP-D3(BJ)": 0.65, "note": "This is a mixture of spins (⟨S²⟩ is 2.89 in ωB97M-V), so the pure triplet's gap may differ much."}}, "starts_relaxed": {"by the learned potential": 72, "by DFT": 22}, "in_ωB97X-D3(BJ)": {"parts": [{"part": "Ni", "count": 1, "Hirshfeld_charge_e": 0.92, "Hirshfeld_spin": 1.9}, {"part": "O", "count": 1, "distances_Å": {"Ni–O": 1.857}, "Hirshfeld_charge_e": 0.23, "Hirshfeld_spin": 1.81}, {"part": "F", "count": 1, "distances_Å": {"Ni–F": 1.681}, "Hirshfeld_charge_e": -0.16, "Hirshfeld_spin": 0.29}], "angles_degrees": {"F–Ni–O": [147]}, "zero_point_energy_eV": 0.076, "harmonic_wavenumbers_cm⁻¹": "113 356 764", "atoms_Å": "Ni 0.000 0.000 0.000; O -1.056 0.536 1.430; F 0.559 -1.287 -0.925"}}, {"species": "NiOF⁻", "spin": "triplet", "⟨S²⟩_in_ωB97M-V": 2.02, "spins_relaxed": ["singlet", "triplet", "quintet"], "electronic_energies_of_other_low_spins_over_this_one_eV": {"singlet": {"ωB97M-V": 0.54, "PBE0-D3(BJ)": 0.49, "r²SCAN-D4": 0.45, "B2GP-PLYP-D3(BJ)": 0.52, "note": "This is a mixture of spins (⟨S²⟩ is 1.01 in ωB97M-V), so the pure singlet's gap may differ much. It's probably about twice as large."}}, "starts_relaxed": {"by the learned potential": 40, "by DFT": 14}, "in_ωB97X-D3(BJ)": {"parts": [{"part": "Ni", "count": 1, "Hirshfeld_charge_e": 0.0, "Hirshfeld_spin": 1.33}, {"part": "O", "count": 1, "distances_Å": {"Ni–O": 1.639}, "Hirshfeld_charge_e": -0.57, "Hirshfeld_spin": 0.6}, {"part": "F", "count": 1, "distances_Å": {"Ni–F": 1.802}, "Hirshfeld_charge_e": -0.43, "Hirshfeld_spin": 0.07}], "angles_degrees": {"F–Ni–O": [180]}, "zero_point_energy_eV": 0.112, "harmonic_wavenumbers_cm⁻¹": "172 175 542 911", "atoms_Å": "Ni 0.000 0.000 0.000; O 0.297 1.307 -0.943; F -0.327 -1.437 1.038"}}], "notes_on_the_results": {"doubts": ["ωB97M-V is 0.58 eV from CCSD(T) for e⁻ + NiOF → NiF⁺ + O⁻ + e⁻ (and over 0.35 eV for the adiabatic ionisation energy and 4 more thresholds), so the main value is unsure.", "CCSD(T) is unsure, since its triples move it by 0.77 eV for e⁻ + NiOF → NiF⁺ + O + 2 e⁻ (and over 0.6 eV for 3 more thresholds).", "The double hybrid lies 0.88 eV outside the other functionals' range for NiOF → NiO + F (and over 0.6 eV for the adiabatic ionisation energy, the vertical ionisation energy and 2 more thresholds). Either side may be wrong, as where one determinant describes a species badly.", "The singlet of NiOF⁺ lies too close to its quintet to be sure of its spin.", "In r²SCAN-D4, NiF slid away from the electronic state that it started in.", "The methods disagree on the spin of NiF⁻: the singlet is lower in B2GP-PLYP-D3(BJ), by up to 0.20 eV. The relaxed NiF⁻ is taken as the triplet in every method.", "In ωB97M-V and CCSD(T), NiF⁻ slid away from the electronic state that it started in.", "In the reference determinant of B2GP-PLYP-D3(BJ), NiO is a mixture of spins (⟨S²⟩ is 2.47, against 2.00 for a pure triplet), which makes B2GP-PLYP-D3(BJ) less sure.", "The doublet of NiO⁻ lies too close to its quartet to be sure of its spin."]}, "run_times": ["search over shapes, conformers and spins, with the learned potential OrbMol-v2, 2 runs (2 to 3 atoms): 14 s each on 4 vCPUs (AMD EPYC).", "ωB97X-D3(BJ) relaxations of a neutral species, with its vibrations, and its single points in four functionals and with spin–orbit coupling, and its ions at that structure, its Hartree–Fock orbitals and its dipole in small fields, in PySCF, 5 runs (1 to 3 atoms): 14 to 502 s each on 4 vCPUs (AMD EPYC, Intel Xeon).", "CCSD(T) in a quadruple-zeta basis, in PySCF, 12 runs (2 to 3 atoms): 54 to 361 s each on 8 vCPUs (AMD EPYC, Intel Xeon).", "search over the ions' shapes, conformers and spins, with the learned potential OrbMol-v2 (3 atoms): 28 s on 4 vCPUs (AMD EPYC).", "ωB97X-D3(BJ) relaxations of a cation, with its vibrations, and its single points in four functionals and with spin–orbit coupling, in PySCF, 5 runs (1 to 3 atoms): 7 to 634 s each on 4 vCPUs (AMD EPYC, Intel Xeon).", "ωB97X-D3(BJ) relaxations of an anion, with its vibrations, and its single points in four functionals and with spin–orbit coupling, in PySCF, 5 runs (1 to 3 atoms): 10 to 675 s each on 4 vCPUs (AMD EPYC).", "CCSD(T) in a quadruple-zeta basis, in PySCF, 6 runs (1 atoms): 5 to 10 s each on 4 vCPUs (AMD EPYC)."]}